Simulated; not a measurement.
{"formula": "BiInTe3", "space_group": "P2_1/m", "property": "phonon spectrum", "method": {"name": "harmonic phonons by finite displacements in r²SCAN+rVV10", "program": "Our DFT code for the forces and phonopy 4.13 for the interpolation, with our own scripts for the force constants and sums", "known_error": "In our tests of r²SCAN, 11 of 136 crystals with a measured structure had an imaginary mode, and in 7 crystals whose lowest mode was at 20i to 73i cm⁻¹, VASP's lay within 9 cm⁻¹ of it."}, "notes": ["The force constants are from frozen waves at 8 distinct wavevectors, on a superlattice that is at least 8 Å across.", "The LO–TO splitting is from Born charges and ε∞ found by perturbation theory in our DFT code with r²SCAN.", "The zone's boundary is listed only where a wave doubles the cell.", "The dispersion's lines are in the reciprocal axes of the conventional cell, and run from Γ up to the wave that doubles the primitive cell. A point with * is interpolated, which is least sure for the lowest branches, and can make a real mode imaginary. At ζ = 0 the longitudinal modes have their shift for that direction. On a superlattice under 10 Å across, a low mode with * can be off by half or more, as one was in our test of HfVGe.", "A negative frequency is an imaginary one.", "Wavevectors q are in the reciprocal axes of the conventional cell.", "The vibrations are calculated without spin–orbit coupling, which can shift them with such heavy atoms.", "The remaining notes are on the crystal's structure and ground state.", "The ground state's two gaps alone don't show whether spin–orbit coupling has inverted the bands.", "Without spin–orbit coupling, the gap in r²SCAN+rVV10 of a compound of Pb, Bi or Po can be far wider than the real one, as it is in PbTe and Bi₂Te₃.", "With spin–orbit coupling a gap in r²SCAN+rVV10 is usually too narrow, unless the bands are inverted, so it needn't be nearer the real one than the gap without."], "caution": "Some of these results are doubtful; see the notes after them.", "structure": {"cell": {"a": 8.136, "b": 4.28, "c": 11.215, "beta": 89.6}, "sites": [["Bi", "2e", 0.2075, 0.25, 0.4351], ["In", "2e", 0.4416, 0.25, 0.8756], ["Te", "2e", 0.0151, 0.25, 0.6734], ["Te", "2e", 0.5078, 0.25, 0.6381], ["Te", "2e", 0.7371, 0.25, 0.0193]], "relaxed_in": "r²SCAN+rVV10", "starting_structure": "a calculated one from the Alexandria database"}, "values": {"has_imaginary_modes": true, "most_imaginary_frequency_cm-1": -12, "most_imaginary_at": "q = (1/2, 0, 0)", "highest_frequency_cm-1": 209, "optical_frequencies_at_gamma_cm-1": [13, 17, 26, 29, 38, 42, 50, 61, 66, 69, 80, 85, 90, 91, 98, 100, 108, 112, 122, 132, 132, 135, 136, 139, 161, 193, 209], "frequencies_at_zone_boundary_cm-1": {"q = (1/2, 0, 0)": [-12, 10, 16, 17, 19, 20, 33, 45, 50, 54, 63, 65, 71, 81, 89, 93, 94, 96, 104, 113, 114, 122, 133, 136, 136, 137, 139, 161, 194, 208], "q = (1/2, 0, 1/2)": [-11, 14, 17, 17, 19, 32, 36, 41, 49, 57, 62, 63, 71, 74, 89, 89, 95, 96, 105, 108, 118, 121, 130, 136, 136, 136, 139, 164, 199, 206], "q = (0, 0, 1/2)": [5, 7, 14, 15, 20, 26, 34, 41, 45, 49, 61, 65, 69, 71, 88, 90, 91, 98, 98, 111, 119, 122, 127, 134, 134, 136, 139, 168, 203, 208], "q = (1/2, 1/2, 1/2)": [29, 29, 35, 35, 40, 40, 46, 46, 64, 64, 77, 77, 83, 83, 93, 93, 97, 97, 101, 101, 112, 112, 116, 116, 137, 137, 165, 165, 191, 191], "q = (1/2, 1/2, 0)": [31, 31, 36, 36, 39, 39, 48, 48, 64, 64, 71, 71, 85, 85, 93, 93, 97, 97, 101, 101, 112, 112, 116, 116, 137, 137, 164, 164, 191, 191], "q = (0, 1/2, 0)": [33, 33, 39, 39, 40, 40, 49, 49, 61, 61, 71, 71, 78, 78, 86, 86, 97, 97, 102, 102, 111, 111, 124, 124, 136, 136, 164, 164, 191, 191], "q = (0, 1/2, 1/2)": [33, 33, 36, 36, 39, 39, 48, 48, 63, 63, 72, 72, 81, 81, 83, 83, 97, 97, 103, 103, 111, 111, 124, 124, 136, 136, 165, 165, 191, 191]}, "dispersion_cm-1": {"(ζ, 0, 0)": {"ζ = 0": [0, 0, 0, 13, 22, 26, 29, 40, 42, 51, 61, 66, 69, 85, 90, 91, 98, 100, 100, 111, 121, 122, 132, 135, 135, 136, 139, 162, 194, 209], "ζ = 1/4*": [-7, 7, 11, 16, 23, 27, 31, 35, 49, 50, 62, 67, 70, 83, 90, 92, 97, 97, 102, 111, 119, 122, 133, 135, 136, 137, 139, 161, 194, 208], "ζ = 1/2": [-12, 10, 16, 17, 19, 20, 33, 45, 50, 54, 63, 65, 71, 81, 89, 93, 94, 96, 104, 113, 114, 122, 133, 136, 136, 137, 139, 161, 194, 208]}, "(0, ζ, 0)": {"ζ = 0": [0, 0, 0, 13, 17, 26, 29, 38, 42, 51, 62, 66, 69, 80, 85, 90, 91, 100, 108, 111, 112, 121, 132, 132, 135, 139, 148, 161, 193, 209], "ζ = 1/6*": [-11, 7, 19, 27, 31, 34, 38, 42, 47, 63, 63, 67, 72, 80, 82, 91, 92, 97, 106, 109, 114, 119, 128, 129, 133, 139, 153, 164, 190, 205], "ζ = 1/4*": [3, 11, 24, 27, 34, 41, 45, 50, 57, 62, 68, 69, 76, 80, 82, 90, 94, 94, 105, 106, 113, 116, 125, 127, 132, 138, 157, 165, 188, 201], "ζ = 1/2": [33, 33, 39, 39, 40, 40, 49, 49, 61, 61, 71, 71, 78, 78, 86, 86, 97, 97, 102, 102, 111, 111, 124, 124, 136, 136, 164, 164, 191, 191]}, "(0, 0, ζ)": {"ζ = 0": [0, 0, 0, 13, 17, 26, 29, 38, 42, 51, 61, 66, 69, 82, 85, 90, 91, 98, 100, 110, 112, 121, 132, 132, 135, 136, 139, 167, 203, 209], "ζ = 1/4*": [4, 4, 14, 14, 17, 26, 30, 41, 42, 50, 61, 65, 69, 77, 87, 90, 91, 98, 99, 111, 115, 122, 130, 133, 135, 136, 139, 167, 203, 209], "ζ = 1/2": [5, 7, 14, 15, 20, 26, 34, 41, 45, 49, 61, 65, 69, 71, 88, 90, 91, 98, 98, 111, 119, 122, 127, 134, 134, 136, 139, 168, 203, 208]}}, "density_of_states": {"bin_width_cm-1": 20, "percent_of_modes": [5, 15, 10, 14, 16, 14, 13, 2, 5, 5, 2], "percent_imaginary": 0.4}, "mean_frequency_cm-1": null, "zero_point_energy_meV_per_atom": null, "vibrational_entropy_J_per_K_mol_atoms": null, "isochoric_heat_capacity_J_per_K_mol_atoms": null}, "ground_state": {"method": "r²SCAN+rVV10", "program": "our DFT code", "energy_above_hull_meV_per_atom": 109, "magnetic_order": "none"}, "notes_on_the_results": {"notes": ["There are imaginary modes at 2 of the 8 wavevectors that were calculated. The lowest calculated mode is 12i cm⁻¹ at q = (1/2, 0, 0). It has 54% of its kinetic energy on Te and 46% on Bi, and moves the atoms mostly along b. So the crystal would probably distort at 0 K, unless zero-point motion prevents it. Heat can make such a structure stable, which harmonic phonons can't show.", "The optical frequencies at Γ are without the shift of the longitudinal modes, which takes none above the highest.", "The sums over the modes don't count as values, since they need every mode to be real. With every imaginary mode, which is 0.4% of all, taken as a real one of the same size, the sums over the zone give a mean frequency of 90 cm⁻¹, a zero-point energy of 16.7 meV per atom, and at 298 K an entropy of 51.0 and a heat capacity of 24.4 J/(K·mol of atoms). The lowest gap in the spectrum runs from 168 to 188 cm⁻¹.", "The remaining notes are on the crystal's structure and ground state.", "Started from a learned potential's guess instead, DFT relaxes the crystal into another form, with space group P2_1/m and 39.40 Å³ per atom, which is 39 meV per atom lower.", "Another structure of this formula, one built by analogy in space group P2_1/m too but with its atoms arranged differently, lies 77 meV per atom below the crystal."]}, "run_times": {"this_property": ["Our DFT code, r²SCAN+rVV10 single point, 83 runs: from 14 s (10 atoms, 192 k-points) to 75 s (20 atoms, 96 k-points) on 16 vCPUs (AMD EPYC), summing to 69 min.", "Our DFT code, r²SCAN DFPT permittivity and Born charges with their ground state (10 atoms, 120 k-points, further k-points of its own for the field's response): 6.1 min on 16 vCPUs (Intel Xeon).", "phonopy, phonon spectrum and thermal properties from given force constants (10 atoms): 2 s on 4 vCPUs (AMD EPYC).", "phonopy, phonon density of states from given force constants (10 atoms): 2 s on 4 vCPUs (AMD EPYC).", "phonopy, phonon dispersion from given force constants (10 atoms): 2 s on 4 vCPUs (AMD EPYC).", "Together these used 20 vCPU-hours."]}}